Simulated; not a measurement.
{"material": "amorphous As₃₅Te₆₀Se₅", "family": "infrared chalcogenide glasses", "design": {"base": "Te", "second": "Se", "second_percent": 5, "third": "As", "third_percent": 35, "fourth": null, "fourth_percent": 0}, "nominal_atomic_percent": {"As": 35.0, "Se": 5.0, "Te": 60.0}, "method": "One cell of this glass, which learned potentials quenched from the melt and DFT then relaxed. One cell's values scatter about the glass's. The melts were cooled under a load, which was chosen to bring six trial glasses near their measured densities. So fast a quench leaves more disorder than a real glass has, and the composition may really crystallise or unmix. VASP then calculated the cells in r²SCAN+rVV10 at one k-point, without spin. A cell counts as relaxed if no force is over 0.15 eV/Å. A learned potential proposes how the ions follow a strain or a field, and directions in which it slides are pinned. That can leave one cell's modulus a fifth too high. The moduli are Voigt's averages, an upper bound. Neighbours are counted within 0.4 Å of the sum of their covalent radii but not across four-membered rings, and their means are over the atoms. The mean bond length averages each kind of bond's median. The formation energy is from the elements' crystals and molecules, whose runs had their own cutoff and k-meshes, with no correction. The electrons' responses are plain r²SCAN's. The spectrum is of independent electrons on a finer mesh, with the empty bands raised by HSE06's shift. Tauc's line is fitted where α is 100,000 to 400,000 per cm. The index is at 1550 nm, from that spectrum alone. The index leaves out the defects' absorption, below the Tauc gap or under 0.25 eV in r²SCAN. A nearly gapless cell's index can be a fifth from the others'.", "check_against_measurements": {"summary": "Against measurements on chalcogenide films and glasses, this method's mean error, and its root-mean-square error in a change, were: density 3% low and 4% (32 cases, and 1 with no value); Young's modulus 14% low and 20% (32 cases); index 7% high and 11% (18 cases); dielectric constant κ 4% high and 24% (8 cases, and 2 with no value); Tauc gap 22% low and 29% (27 cases). Over amorphous materials of all sorts, they were 1% high and 2% for 50 bond lengths, and 1% high and 13% for 53 coordination numbers. Between like materials the Tauc gap did no better than predicting no change. There were too few cases to judge dielectric constant κ. No formation energy or thermal conductivity was compared.", "properties": {"density": {"bar": "met", "least_change_taken_as_resolved": "10%"}, "Young's modulus": {"bar": "missed, with an error in a change of 20%, against a bar of 13% and 44% for predicting no change", "least_change_taken_as_resolved": "22%"}, "refractive index": {"bar": "missed, with an error in a change of 11%, against a bar of 3.5% and 22% for predicting no change", "least_change_taken_as_resolved": "13%"}, "mean bond length": {"bar": "missed, with an error in a change of 2.7% among films, against a bar of 2% and 22% for predicting no change", "least_change_taken_as_resolved": "4%"}, "mean coordination number": {"bar": "missed, with an error in a change of 13% (15% among films), against a bar of 10% and 69% for predicting no change", "least_change_taken_as_resolved": "17%"}}, "failed": {"Tauc gap, between like materials": "an error in a change of 29%, against a bar of 9% and 24% for predicting no change"}}, "atoms_in_the_cell": {"As": 34, "Se": 5, "Te": 59}, "density_g_per_cm3": 5.286, "youngs_modulus_gpa": 17.955, "mean_coordination": 2.429, "mean_bond_length_angstrom": 2.658, "formation_energy_ev_per_atom": 0.104, "refractive_index": 4.31, "tauc_gap_ev": 0.767, "bulk_modulus_gpa": 15.086, "shear_modulus_gpa": 6.897, "hse06_gap_between_levels_at_gamma_ev": 0.442, "failures": ["It gave no response to a field. Its gap in r²SCAN is under 0.25 eV, which is too narrow for a finite field."], "structure_from_the_learned_potential": {"cubic_cell_side_angstrom": 14.645, "positions_angstrom": {"As": [[5.713, 9.657, 11.77], [0.119, 2.697, 1.504], [7.138, 11.472, 9.034], [8.231, 8.048, 0.765], [5.131, 5.828, 4.493], [7.727, 10.757, 5.914], [10.018, 6.304, 10.147], [5.374, 3.039, 8.738], [11.074, 9.991, 1.385], [3.195, 7.951, 9.758], [0.844, 11.187, 6.591], [6.972, 11.768, 11.495], [1.064, 9.559, 4.777], [4.334, 12.123, 14.301], [2.699, 5.363, 4.529], [8.223, 1.037, 9.129], [0.936, 8.829, 13.126], [7.199, 8.418, 6.405], [9.609, 11.981, 8.699], [2.91, 2.927, 4.015], [7.475, 8.097, 3.126], [1.819, 2.714, 9.497], [10.435, 10.262, 3.747], [5.595, 0.559, 5.655], [5.99, 13.047, 2.711], [11.036, 4.35, 5.263], [0.007, 0.301, 7.164], [7.986, 10.484, 3.438], [12.156, 9.812, 6.861], [11.34, 1.86, 1.85], [7.922, 2.751, 3.516], [0.055, 7.156, 11.521], [9.892, 8.671, 9.373], [13.222, 11.92, 6.09]], "Se": [[5.267, 0.639, 3.265], [0.827, 8.079, 9.417], [13.102, 13.318, 8.058], [10.4, 7.686, 1.834], [3.928, 2.714, 10.652]], "Te": [[4.105, 11.38, 8.024], [4.839, 7.989, 2.999], [13.945, 8.042, 6.012], [8.55, 5.412, 7.955], [1.57, 0.101, 9.294], [9.027, 5.086, 3.727], [14.328, 10.946, 12.144], [12.311, 5.772, 9.043], [9.813, 13.762, 1.699], [1.045, 7.005, 2.02], [13.727, 0.206, 11.381], [3.402, 1.934, 6.418], [11.846, 3.903, 12.614], [5.241, 11.513, 5.435], [3.644, 11.937, 2.173], [0.616, 3.19, 11.843], [2.052, 4.483, 1.13], [9.671, 7.488, 6.368], [9.543, 9.496, 11.906], [7.355, 2.493, 6.122], [12.931, 5.657, 3.935], [5.93, 14.343, 8.841], [5.758, 2.426, 13.95], [5.155, 13.738, 11.411], [1.456, 0.439, 13.129], [5.09, 5.57, 7.962], [6.48, 13.609, 0.084], [12.172, 0.88, 13.616], [10.663, 12.852, 4.162], [11.068, 7.335, 12.708], [12.603, 4.3, 1.474], [8.695, 10.619, 0.352], [3.47, 8.716, 7.221], [0.696, 12.439, 14.269], [0.104, 13.494, 3.27], [3.288, 10.313, 10.957], [12.613, 13.113, 0.541], [5.216, 9.658, 14.339], [5.856, 5.215, 14.249], [7.342, 3.766, 10.511], [5.685, 3.988, 2.67], [9.334, 14.179, 7.309], [9.492, 4.684, 13.87], [10.637, 12.809, 10.946], [2.055, 13.086, 5.271], [13.819, 7.703, 0.095], [2.108, 5.597, 11.966], [3.398, 1.514, 0.44], [7.007, 8.714, 9.031], [13.543, 2.734, 7.329], [12.515, 9.449, 9.432], [0.333, 2.201, 4.092], [14.333, 10.68, 2.807], [11.852, 3.071, 9.602], [9.19, 0.465, 11.461], [11.182, 1.859, 4.462], [6.176, 6.06, 11.577], [2.409, 5.582, 7.149], [8.976, 2.256, 0.581]]}}, "structure_relaxed_by_dft": {"cubic_cell_side_angstrom": 14.872, "positions_angstrom": {"As": [[5.79, 9.659, 11.878], [0.194, 2.771, 1.506], [7.44, 11.662, 9.168], [8.317, 8.23, 0.938], [5.38, 5.837, 4.598], [8.095, 11.043, 6.049], [10.13, 6.118, 10.339], [5.24, 3.106, 8.873], [11.259, 10.28, 1.335], [3.021, 8.075, 9.819], [0.81, 11.177, 6.796], [7.116, 11.757, 11.646], [0.895, 9.567, 4.931], [4.506, 12.322, 14.797], [2.904, 5.463, 4.455], [8.192, 0.98, 9.371], [0.869, 8.918, 13.324], [7.607, 8.672, 6.432], [9.919, 12.212, 8.872], [3.049, 3.004, 3.963], [7.763, 8.327, 3.407], [1.671, 2.846, 9.664], [10.737, 10.51, 3.771], [5.652, 0.684, 5.826], [6.492, 13.388, 2.882], [11.187, 4.352, 5.19], [14.794, 0.3, 7.181], [8.255, 10.75, 3.579], [12.184, 10.062, 7.016], [11.135, 1.507, 1.878], [7.883, 2.847, 3.609], [14.869, 7.284, 11.639], [10.003, 8.602, 9.786], [13.46, 12.07, 6.206]], "Se": [[5.378, 0.628, 3.433], [0.664, 8.322, 9.534], [13.347, 13.473, 8.167], [10.694, 7.927, 1.456], [3.795, 2.782, 10.811]], "Te": [[4.384, 11.397, 8.265], [5.141, 8.125, 3.293], [13.805, 8.225, 6.035], [8.582, 5.617, 8.016], [1.449, 0.245, 9.331], [9.215, 5.072, 3.613], [14.325, 10.954, 12.431], [12.469, 5.833, 9.187], [9.638, 14.103, 2.048], [1.108, 7.07, 2.012], [13.842, 0.392, 11.592], [3.352, 1.905, 6.364], [11.861, 3.98, 12.716], [5.568, 11.768, 5.711], [4.348, 11.763, 2.477], [0.49, 3.156, 12.045], [2.052, 4.614, 0.989], [10.018, 7.597, 6.646], [9.543, 9.499, 12.278], [7.338, 2.732, 6.228], [13.059, 5.64, 3.812], [5.782, 14.62, 9.141], [5.793, 2.668, 13.941], [5.225, 13.681, 11.612], [1.572, 0.6, 13.235], [4.871, 5.629, 8.125], [6.602, 13.903, 0.294], [12.499, 1.143, 13.931], [11.021, 13.079, 4.262], [11.109, 7.207, 12.825], [12.858, 4.217, 1.47], [8.781, 10.738, 0.373], [3.526, 8.855, 7.315], [0.654, 12.616, 14.332], [0.421, 13.618, 3.478], [3.355, 10.397, 11.119], [13.245, 13.547, 0.65], [5.459, 9.88, 14.49], [5.895, 5.413, 14.276], [7.289, 3.839, 10.483], [5.839, 4.195, 2.584], [9.47, 14.448, 7.587], [9.56, 4.65, 14.15], [10.898, 13.122, 11.094], [2.159, 13.076, 5.634], [14.082, 7.735, 0.121], [2.045, 5.639, 11.76], [3.448, 1.716, 0.223], [7.307, 8.973, 9.092], [13.591, 2.667, 7.269], [12.521, 9.671, 9.604], [0.482, 2.412, 4.119], [14.739, 10.888, 2.871], [12.138, 3.101, 9.705], [9.058, 0.23, 11.693], [11.509, 1.841, 4.497], [6.292, 6.209, 11.593], [2.351, 5.693, 7.048], [8.882, 2.254, 0.619]]}}, "run_times": ["melt and quench on a learned NEP in LAMMPS, and an anneal on PET-MAD-S 1.6, 6 runs (98 to 102 atoms): 793 to 1,327 s each on 4 vCPUs (AMD EPYC).", "r²SCAN+rVV10 relaxation in VASP, 6 runs (98 to 102 atoms): 864 to 3,779 s each on 16 vCPUs (AMD EPYC, Intel Xeon).", "r²SCAN response to a field in VASP, 3 runs (98 to 102 atoms): 5,175 to 9,493 s each on 16 vCPUs (AMD EPYC).", "r²SCAN+rVV10 elastic constants in VASP, 6 runs (98 to 102 atoms): 1,011 to 1,809 s each on 16 vCPUs (AMD EPYC, Intel Xeon).", "HSE06 levels in VASP, 4 runs (98 to 102 atoms): 179 to 347 s each on 16 vCPUs (AMD EPYC, Intel Xeon).", "r²SCAN optical spectrum in VASP, 4 runs (98 to 102 atoms): 499 to 965 s each on 16 vCPUs (AMD EPYC, Intel Xeon).", "r²SCAN+rVV10 force constants in VASP, 2 runs (102 atoms): 600 to 1,936 s each on 16 vCPUs (AMD EPYC).", "r²SCAN response to a field in VASP, with no result: 125 s on 16 vCPUs (AMD EPYC)."]}